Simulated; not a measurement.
{"formula": "Tl2MnHf2Se6", "space_group": "C2/m", "property": "relaxed structure and formation energy", "method": {"name": "r²SCAN+rVV10", "program": "our DFT code"}, "notes": ["A learned potential took the relaxation's first steps, and DFT finished it. No distortion of lower symmetry was looked for, except any that an order of spins or orbitals brings, so the crystal may be unstable against one.", "The values with spin–orbit coupling rest on a further run, with no atom moved and the spins started along c. All the others leave it out. In our tests on six compounds, our DFT code and VASP differed by 0.01 eV per atom on average in the coupling's effect on the formation energy.", "The hull is built from a list of measured and predicted phases of these elements, in the same method. Most of those were relaxed by a learned potential and then loosely by DFT, which in a few left the potential's cell as it was.", "In our tests the cohesive energies of 22 transition metals missed by 0.4 eV per atom on average, and a compound carries its elements' errors in proportion.", "Without spin–orbit coupling, which lowers free atoms of Tl, Pb, Bi and Po, the cohesive energy is too high.", "A label such as Se1 counts that element's sites, in the structure's order.", "Our list of phases has no other structure of this formula, so none was compared.", "Its gap is called direct or indirect in the zone of the magnetic cell, which is twice as large as the crystal's primitive cell and folds its bands.", "Without a U, the gap in r²SCAN+rVV10 of a compound with moments on an open d shell can be several times too narrow.", "r²SCAN+rVV10 can choose the wrong magnetic order, or give one to a crystal that really has none."], "values": {"formation_energy_eV_per_atom": -1.142, "energy_above_hull_meV_per_atom": 10, "cohesive_energy_eV_per_atom": 4.57, "band_gap_eV": 1.17, "gap_is_direct": false, "least_direct_gap_eV": 1.21, "density_g_per_cm3": 7.24, "volume_Å3_per_atom": 26.98, "magnetic_order": "antiferromagnetic", "kind_of_order_is_decided_in_this_method": true, "net_moment_μB_per_formula_unit": 0.0, "formation_energy_with_spin_orbit_eV_per_atom": -1.113, "band_gap_with_spin_orbit_eV": 1.08, "dimensions_of_bonding": 3, "is_polar": false, "nearest_neighbours_Å": {"Hf–Se": 2.67, "Mn–Se": 2.71, "Tl–Se": 3.23}, "neighbours": {"Tl": "6 Se (2 at 3.23, 2 at 3.24 and 2 at 3.25 Å) and 3 Tl (1 at 3.80 and 2 at 3.85 Å)", "Mn": "6 Se (4 at 2.71 and 2 at 2.72 Å) [MnSe₆ octahedron]", "Hf": "6 Se (4 at 2.67 and 2 at 2.68 Å) [HfSe₆ octahedron]", "Se1": "2 Hf at 2.67 Å, 1 Mn at 2.72 Å and 2 Tl at 3.25 Å", "Se2": "2 Hf at 2.67 and 2.68 Å, 1 Mn at 2.71 Å and 2 Tl at 3.23 and 3.24 Å"}, "shortest_distances_of_other_pairs_Å": {"Mn–Hf": 3.82, "Hf–Hf": 3.83}, "lowest_mixture_of_other_formulas": [{"formula": "Tl2HfSe3", "space_group": "P2_1/m", "share_of_atoms": 0.545, "formation_energy_eV_per_atom": -1.028, "structure_is_from": "the Materials Project"}, {"formula": "HfSe2", "space_group": "P-3m1", "share_of_atoms": 0.273, "formation_energy_eV_per_atom": -1.545, "structure_is_from": "the Materials Project"}, {"formula": "MnSe", "space_group": "P6_3/mmc", "share_of_atoms": 0.182, "formation_energy_eV_per_atom": -0.93, "structure_is_from": "the Materials Project"}], "energy_above_that_mixture_meV_per_atom": 10}, "structure": {"cell": {"a": 6.649, "b": 11.492, "c": 8.069, "beta": 105.68}, "sites": [["Tl", "4g", 0, 0.1652, 0], ["Mn", "2c", 0, 0, 0.5], ["Hf", "4h", 0, 0.3324, 0.5], ["Se", "4i", 0.2763, 0, 0.3048], ["Se", "8j", 0.2349, 0.1683, 0.6964]], "relaxed_in": "r²SCAN+rVV10", "before_relaxation": {"source": "a calculated one from the Alexandria database", "space_group": "C2/m", "cell": {"a": 6.677, "b": 11.597, "c": 8.218, "beta": 105.63}, "sites": [["Tl", "4g", 0, 0.1657, 0], ["Mn", "2c", 0, 0, 0.5], ["Hf", "4h", 0, 0.3324, 0.5], ["Se", "4i", 0.2733, 0, 0.309], ["Se", "8j", 0.2338, 0.1685, 0.694]]}}, "notes_on_the_results": {"notes": ["Through its 6 Se, Tl shares edges with 3 Tl, 2 Mn and 4 Hf, and corners with 2 Mn and 4 Hf. Through its 6 Se, Mn shares edges with 4 Tl and 6 Hf, and corners with 4 Tl. Through its 6 Se, Hf shares edges with 4 Tl, 3 Mn and 3 Hf, and corners with 4 Tl.", "The formation energy is relative to hcp Tl, antiferromagnetic δ-Mn (lower in r²SCAN+rVV10 than its usual form), hcp Hf and trigonal Se.", "The relaxed crystal is itself among the listed phases, one from Alexandria."], "on_the_method": {"known_error": "On compounds with a large volume per atom in our tests, it missed measured formation enthalpies by 0.06 eV per atom and volumes by 1.7% on average. Its competing phases and elements may have used any of our builds. Put on one zero, their energies agreed within 0.13 meV per atom in nine of ten, but about one magnetic run in fifty ended in another state."}}, "run_times": {"relaxation_and_ground_state": ["The learned potential PET-OMat, first guess at the structure, which DFT may not use (11 atoms): 9 s on 4 vCPUs (AMD EPYC).", "Our DFT code, r²SCAN+rVV10 single point, 6 runs (11 atoms, spin-polarised): from 12 s (24 k-points, light settings) to 28 s (30 k-points) on 4 vCPUs (Intel Xeon), summing to 2.0 min.", "Our DFT code, r²SCAN+rVV10 single point, 5 runs (22 atoms, 12 k-points, spin-polarised, light settings): 12 to 14 s each on 16 vCPUs (Intel Xeon), summing to 66 s.", "Our DFT code, r²SCAN+rVV10 relaxation, 3 runs (spin-polarised): from 24 s (11 atoms, 180 k-points, 3 steps) to 80 s (22 atoms, 90 k-points, 4 steps) on 16 vCPUs (Intel Xeon), summing to 2.2 min.", "Our DFT code, r²SCAN+rVV10 relaxation (22 atoms, 72 k-points, spin-polarised, 4 steps): 13 min on 32 vCPUs (Intel Xeon).", "Our DFT code, r²SCAN+rVV10 single point (22 atoms, 72 k-points, spin-polarised): 6.3 min on 16 vCPUs (Intel Xeon).", "Our DFT code, r²SCAN+rVV10 single point with band energies, 4 runs (22 atoms, spin-polarised): from 21 s (12 k-points, bands at 14 k-points) to 1.9 min (90 k-points, bands at 94 k-points) on 16 vCPUs (Intel Xeon), summing to 4.6 min.", "Our DFT code, r²SCAN+rVV10+SOC single point with band energies (22 atoms, 12 k-points, bands at 14 k-points): 3.3 min on 16 vCPUs (Intel Xeon).", "Together these used 11 vCPU-hours."]}}